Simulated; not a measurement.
{"formula": "AgMgGaSe3", "space_group": "Cm", "property": "point defect", "of": {"defect": "Mg on Ga's site"}, "method": {"name": "r²SCAN+rVV10 supercell at one k-point, searched from several starting structures in PBEsol, corrected for its size, and set against HSE06's band edges", "program": "VASP 6.6.1, with our DFT code for the band edges and the permittivity, and pydefect 0.10.1 for the correction", "known_error": "This sort of defect wasn't checked systematically, but donors' levels deeper than 0.1 eV were 0.4 eV from measured ones on average, and anion vacancies' 0.6 eV, and localised holes were up to 0.8 eV too deep; formation energies were 0.5 eV off for Schottky and Frenkel pairs, nearly all in halides, and a like calculation of neutral oxygen vacancies was 0.8 eV off."}, "notes": ["Charges from +1 to −1 were calculated, in a supercell of 48 atoms whose images lie 10.1 Å apart. There, at one mean-value k-point, away from Γ, VASP relaxed eight defect structures with PBEsol, and then, with r²SCAN+rVV10, the best at each charge that the defect held. A relaxation stops, often at its first step in the second functional, once it is predicted to gain under 4 meV more in the first or 8 meV in the second, and that gain is counted. One that runs out of steps may have up to 50 meV left. The size correction (after Kumagai and Oba) uses a static permittivity of 8.3 to 9.9 by axis.", "Only the nearest neighbours are listed, so longer bonds may be left out.", "The remaining notes are on the crystal's structure and ground state.", "r²SCAN+rVV10 puts Cu's and Ag's filled d levels too high, so such a compound's gap is typically 0.6 to 1.1 eV too narrow, and can close."], "caution": "Some of these results are doubtful; see the notes after them.", "structure": {"cell": {"a": 13.7, "b": 4.051, "c": 6.013, "beta": 115.65}, "sites": [["Ag", "2a", 0, 0, 0], ["Mg", "2a", 0.3271, 0, 0.3167], ["Ga", "2a", 0.6588, 0, 0.6695], ["Se", "2a", 0.1665, 0, 0.4377], ["Se", "2a", 0.4977, 0, 0.7179], ["Se", "2a", 0.8182, 0, 0.0538]], "relaxed_in": "r²SCAN+rVV10", "starting_structure": "a calculated one, made by putting other elements into a structure from the Materials Project or the Crystallography Open Database and relaxing it with the learned potential PET-OMat"}, "values": {"host_band_gap_eV": 1.3, "stable_charges": [0, -1], "further_charges_may_be_stable": true, "transition_levels": [{"charges": "0/-1", "above_valence_band_eV": 0.36, "below_conduction_band_eV": 0.94, "kind": "hole localised at the defect"}], "formation_energy_with_fermi_level_at_valence_band_top_eV": {"0": 0.43, "-1": 0.8}, "formation_energy_with_fermi_level_in_mid_gap_eV": 0.15, "growth_for_these_energies": {"favours_the_defect": "most", "chemical_potentials_from_elements_at_0_K_eV": {"Mg": -2.88, "Ga": -1.77}, "in_equilibrium_with": ["the phases into which the crystal would decompose, in its place", "solid MgSe from the Materials Project", "solid AgGaSe₂ from the Materials Project", "solid MgSe₂ from the Materials Project", "solid Ag₉GaSe₆ from the Materials Project"]}, "opposite_growth": {"chemical_potentials_from_elements_at_0_K_eV": {"Mg": -2.35, "Ga": -0.88}, "in_equilibrium_with": ["the phases into which the crystal would decompose, in its place", "elemental Ag", "solid MgSe from the Materials Project", "solid AgGaSe₂ from the Materials Project", "solid MgGa₂Se₄ (structure by analogy)"], "adds_to_formation_energy_eV": 0.37}, "unpaired_electrons": {"0": 1, "-1": 0}}, "ground_state": {"method": "r²SCAN+rVV10", "program": "our DFT code", "energy_above_hull_meV_per_atom": 37, "magnetic_order": "none"}, "notes_on_the_results": {"notes": ["Aligned by the mean electrostatic potential, HSE06's valence-band top lies 0.36 eV below r²SCAN+rVV10's, and its conduction-band bottom 0.22 eV above r²SCAN+rVV10's, whose gap is 0.71 eV with the supercell's settings. Unless it is said below, a deep level stays put while those edges move, so its depth changes by that edge's shift.", "At the level (0/−1) the hole is localised on and around one Se (one with 2 Ag and 2 Mg neighbours). Its energy is taken from the orbital that it empties, in the distorted cell with that orbital filled, since r²SCAN would spread it out, and moves with the valence-band top from r²SCAN to HSE06. In our tests holes that spread this far over their neighbours came out 0.2 to 0.3 eV too deep in a cell of the usual size. It isn't known whether the defect can turn positive, since no starting structure put a second hole into the first one's distortion.", "At a charge of −1, it has 4 Se at 2.46 to 2.60 Å, where Ga had 4 Se at 2.35 to 2.49 Å. At a charge of 0 the defect has the localised hole. 27% of its orbital is on one Se, with 31% in all on two Ag and 22% in all on two more Se nearby. The first Se's 2 bonds to Mg, of 2.46 Å, lengthen by 0.06 Å, and its 2 bonds to Ag, of 2.60 Å, shorten by 0.01 Å.", "These energies put the crystal 37 meV per atom above its competing phases of other formulas, so it is taken as level with them, which narrows the chemical potentials' range or fixes them.", "The following capture's numbers are only for information, and aren't settled, since the carrier is loosely trapped, and in GaN such a one's emission came out 0.8 eV too low. At a charge of 0 the defect can capture an electron from the conduction-band bottom, which frees 0.94 eV. The atoms then move, by 1.6 amu^½ Å in mass-weighted distance, and give 0.15 eV to phonons, so the emission peaks at 0.78 eV. Of that relaxation, 0.07 eV is the correction for the cell's size, mostly for the ions' polarisation beyond it. The motion and its forces are only those within the cell. By the forces that set off that motion, the phonons' mean energy is 31 meV, and so the Huang–Rhys factor is 5.0. That makes the band 0.16 eV wide at half its height in the cold, and 0.22 eV at 300 K. The two states' parabolas cross 1.00 eV up, which is the classical barrier to capture without light. Any error in HSE06's gap passes into these energies.", "With the Fermi level less than 0.50 eV below the conduction-band bottom its energy is below zero, so it would form until it had pushed the Fermi level back."]}, "run_times": {"this_property": ["Our DFT code, r²SCAN single point, 2 runs (6 atoms): 11 s (64 k-points) and 38 s (243 k-points) on 4 vCPUs (Intel Xeon).", "Our DFT code, r²SCAN single point with band energies, 3 runs (6 atoms): from 9 s (135 k-points, bands at 4 k-points) to 66 s (144 k-points, bands at 283 k-points) on 4 vCPUs, summing to 85 s.", "Our DFT code, HSE06 single point with band energies (6 atoms, 135 k-points, bands at 2 k-points): 62 s on 16 vCPUs (AMD EPYC).", "Our DFT code, r²SCAN DFPT Γ-point phonons, permittivity and Born charges with their ground state (6 atoms, 144 k-points, further k-points of its own for the field's response): 1.7 min on 4 vCPUs (AMD EPYC 9R45).", "pydefect, finite-size charge corrections, 14 runs: 2 to 3 s each on 4 vCPUs (AMD EPYC), summing to 34 s.", "Its runs, timed or not, include those on the perfect crystal, and any on an element, but not those behind its hull of competing phases."]}}